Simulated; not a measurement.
{"formula": "La2Ru7B8", "space_group": "P4_2/m", "property": "relaxed structure and formation energy", "method": {"name": "r²SCAN", "program": "dft", "known_error": "On alloys and other crystals with few anions or none in our tests, it missed measured formation enthalpies by 0.05 eV per atom and volumes by 1.5% on average. Its competing phases and elements may have used any of our builds. Put on one zero, their energies agreed within 0.13 meV per atom in nine of ten, but about one magnetic run in fifty ended in another state."}, "notes": ["A learned potential took the relaxation's first steps, and DFT finished it. No distortion of lower symmetry was looked for, except any that an order of spins or orbitals brings, so the crystal may be unstable against one.", "The hull is built from a list of measured and predicted phases of these elements, in the same method. Most of those were relaxed by a learned potential and then loosely by DFT, which in a few left the potential's cell as it was.", "In our tests the cohesive energies of 22 transition metals missed by 0.4 eV per atom on average, and a compound carries its elements' errors in proportion.", "The states at the Fermi level are averaged over about 0.1 eV.", "A label such as Ru1 counts that element's sites, in the structure's order.", "The formation energy is relative to double hcp La, hcp Ru and α-rhombohedral B.", "Our list of phases has no other structure of this formula, so none was compared."], "structure": {"cell": {"a": 6.457, "c": 10.087}, "sites": [["La", "4j", 0.1218, 0.2669, 0], ["Ru", "2e", 0, 0, 0.25], ["Ru", "4j", 0.3983, 0.7158, 0], ["Ru", "8k", 0.205, 0.5998, 0.2528], ["B", "4h", 0.5, 0.5, 0.1581], ["B", "4i", 0, 0.5, 0.4108], ["B", "8k", 0.1039, 0.2765, 0.3285]], "relaxed_in": "r²SCAN", "before_relaxation": {"source": "a guess, made by putting other elements into another crystal's structure, and relaxing or resizing it with learned potentials", "space_group": "P4_2/m", "cell": {"a": 6.457, "c": 10.034}, "sites": [["La", "4j", 0.1221, 0.2663, 0], ["Ru", "2e", 0, 0, 0.25], ["Ru", "4j", 0.3989, 0.7144, 0], ["Ru", "8k", 0.2044, 0.6015, 0.253], ["B", "4h", 0.5, 0.5, 0.1581], ["B", "4i", 0, 0.5, 0.411], ["B", "8k", 0.1019, 0.2755, 0.3298]]}}, "values": {"formation_energy_eV_per_atom": -0.567, "energy_above_hull_meV_per_atom": 0, "cohesive_energy_eV_per_atom": 6.54, "band_gap_eV": 0.0, "states_at_fermi_level_per_eV_per_atom": 0.11, "unenhanced_sommerfeld_coefficient_mJ_per_K2_per_mol_of_atoms": 0.27, "density_g_per_cm3": 8.46, "volume_Å3_per_atom": 12.37, "magnetic_order": "none", "dimensions_of_bonding": 3, "is_polar": false, "nearest_neighbours_Å": {"B–B": 1.8, "Ru–B": 2.06, "La–Ru": 3.1}, "neighbours": {"La": "11 Ru at 3.10 to 3.42 Å, 10 B at 3.12 to 3.32 Å and 2 La at 3.40 and 3.79 Å", "Ru1": "4 B at 2.06 Å, 4 Ru at 2.90 Å and 4 La at 3.15 Å", "Ru2": "6 B (2 at 2.15, 2 at 2.22 and 2 at 2.23 Å), 5 Ru (2 at 2.86, 2 at 2.94 and 1 at 3.08 Å) and 3 La (1 at 3.10, 1 at 3.36 and 1 at 3.40 Å)", "Ru3": "6 B at 2.13 to 2.32 Å, 6 Ru at 2.84 to 2.94 Å and 3 La (1 at 3.10, 1 at 3.38 and 1 at 3.42 Å)", "B1": "1 B at 1.85 Å, 6 Ru (2 at 2.20, 2 at 2.22 and 2 at 2.23 Å) and 2 La at 3.28 Å", "B2": "3 B at 1.80 Å, 4 Ru (2 at 2.15 and 2 at 2.17 Å) and 2 La at 3.12 Å", "B3": "1 B at 1.80 Å, 5 Ru at 2.06 to 2.32 Å and 3 La (1 at 3.12, 1 at 3.27 and 1 at 3.32 Å)"}, "lowest_mixture_of_other_formulas": [{"formula": "LaRu4B4", "space_group": "P4_2/n", "share_of_atoms": 0.882, "formation_energy_eV_per_atom": -0.525, "structure_is_from": "the Materials Project"}, {"formula": "LaB6", "space_group": "Pm-3m", "share_of_atoms": 0.069, "formation_energy_eV_per_atom": -0.628, "structure_is_from": "the Materials Project"}, {"formula": "LaRu2B2", "space_group": "Fddd", "share_of_atoms": 0.049, "formation_energy_eV_per_atom": -0.593, "structure_is_by_analogy": true}], "energy_above_that_mixture_meV_per_atom": -31}, "notes_on_the_results": {"notes": ["The relaxed crystal is itself among the listed phases, one built by analogy with a form of Sr₂Ru₇B₈.", "No lower state came from starting with parallel spins."]}, "run_times": {"relaxation_and_ground_state": ["The learned potential PET-MAD, first guess at the structure, which DFT may not use (34 atoms): 12 s on 4 vCPUs (AMD EPYC).", "r²SCAN single point, 5 runs (34 atoms): from 9 s (72 k-points, light settings) to 25 s (216 k-points) on 16 vCPUs, summing to 81 s.", "r²SCAN relaxation (34 atoms, 96 k-points, 6 steps): 23 s on 16 vCPUs (Intel Xeon).", "r²SCAN single point with band energies (34 atoms, 100 k-points, bands at 95 k-points): 43 s on 16 vCPUs (Intel Xeon).", "Together these used 40 vCPU-minutes."]}}